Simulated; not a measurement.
{"formula": "Ba2CuAu4Ga3", "space_group": "P-4m2", "property": "Mössbauer parameters", "of": {"nucleus": "197Au"}, "method": {"name": "r²SCAN", "program": "dft", "known_error": "Those of linear gold(I) were 11 to 38% too small, and those of square-planar gold(III) up to 1.9 mm/s off, most of all where the measured one is near zero."}, "notes": ["Spin–orbit coupling is left out, which can move the gradients at and beside Au. In our tests it moved some heavy elements' by next to nothing, and Bi's in Bi₂Se₃ by over half.", "The line was fitted to shifts from −1.47 to +2.45 mm/s, so one outside that range may be further off."], "structure": {"cell": {"a": 4.638, "c": 10.45}, "sites": [["Ba", "2g", 0, 0.5, 0.2441], ["Cu", "1a", 0, 0, 0], ["Au", "1c", 0.5, 0.5, 0.5], ["Au", "1d", 0, 0, 0.5], ["Au", "2g", 0, 0.5, 0.8777], ["Ga", "1b", 0.5, 0.5, 0], ["Ga", "2g", 0, 0.5, 0.6209]], "relaxed_in": "r²SCAN", "starting_structure": "a calculated one from the Alexandria database"}, "values": {"sites": {"Au1": {"isomer_shift_mm_per_s": null, "quadrupole_splitting_mm_per_s": 1.21, "Vzz_1e21_V_per_m2": 11.4, "asymmetry": 0, "Vzz_axis": "along c"}, "Au2": {"isomer_shift_mm_per_s": null, "quadrupole_splitting_mm_per_s": 0.93, "Vzz_1e21_V_per_m2": 8.8, "asymmetry": 0, "Vzz_axis": "along c"}, "Au3": {"isomer_shift_mm_per_s": null, "quadrupole_splitting_mm_per_s": 1.14, "Vzz_1e21_V_per_m2": 10.7, "asymmetry": 0.09, "Vzz_axis": "at right angles to c"}}}, "ground_state": {"method": "r²SCAN", "program": "dft", "energy_above_hull_meV_per_atom": 44, "magnetic_order": "none"}, "notes_on_the_results": {"notes": ["The parameters are for atoms at rest. Velocities are for the γ ray of 77.3 keV. The splitting has the sign of eQVzz, for the ground level's tabulated quadrupole moment Q of +547 mb (Stone, IAEA, INDC(NDS)-0833, 2021). A site's number counts its element's sites in the structure's order.", "At Au1 the isomer shift comes out as +4.13 mm/s.", "At Au2 the isomer shift comes out as +4.01 mm/s.", "At Au3 the isomer shift comes out as +4.74 mm/s.", "By Löwdin's projections in the DFT code, Au1's d orbitals hold 9.61 electrons, and dxy + dx²−y² − (dxz + dyz)/2 − dz² is −0.01, with z along the axis of Vzz; Au2's d orbitals hold 9.61 electrons, and dxy + dx²−y² − (dxz + dyz)/2 − dz² is −0.01, with z along the axis of Vzz; Au3's d orbitals hold 9.63 electrons, and dxy + dx²−y² − (dxz + dyz)/2 − dz² is −0.05, with z along the axis of Vzz. These counts move charge from anions to cations, so they compare only between sites with like neighbours, and to about 0.03 electron. A positive imbalance makes Vzz more positive, but uneven p orbitals, which aren't counted, often outweigh it.", "The isomer shift is against a source in Pt, from the density at the nucleus by a straight line that is fitted to the measured shifts of 12 sites. It misses those by nearly a fifth of their range, so the shift isn't given as a value."]}, "run_times": {"this_property": ["r²SCAN single point with electric field gradients (10 atoms, 1,800 k-points): 4.2 min on 4 vCPUs (Intel Xeon).", "r²SCAN single point with electric field gradients on a coarser k-mesh as a check (10 atoms, 784 k-points): 1.9 min on 4 vCPUs (Intel Xeon).", "r²SCAN single point (10 atoms, 384 k-points): 54 s on 4 vCPUs (Intel Xeon).", "Together these used 28 vCPU-minutes."]}}